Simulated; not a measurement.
{"formula": "HfTiAu6", "space_group": "Pmm2", "property": "relaxed structure and formation energy", "method": {"name": "r²SCAN", "program": "our DFT code", "known_error": "On alloys and other crystals with few anions or none in our tests, it missed measured formation enthalpies by 0.05 eV per atom and volumes by 1.5% on average. Its competing phases and elements may have used any of our builds. Put on one zero, their energies agreed within 0.13 meV per atom in nine of ten, but about one magnetic run in fifty ended in another state."}, "notes": ["A learned potential took the relaxation's first steps, and DFT finished it. No distortion of lower symmetry was looked for, except any that an order of spins or orbitals brings, so the crystal may be unstable against one.", "The values with spin–orbit coupling rest on a further run, with no atom moved and the spins started along c. All the others leave it out. In our tests on six compounds, our DFT code and VASP differed by 0.01 eV per atom on average in the coupling's effect on the formation energy.", "The hull is built from a list of measured and predicted phases of these elements, in the same method. Most of those were relaxed by a learned potential and then loosely by DFT, which in a few left the potential's cell as it was.", "In our tests the cohesive energies of 22 transition metals missed by 0.4 eV per atom on average, and a compound carries its elements' errors in proportion.", "The states at the Fermi level are averaged over about 0.1 eV.", "A label such as Au1 counts that element's sites, in the structure's order.", "The formation energy is relative to hcp Hf, ω-Ti (lower in r²SCAN than its usual form) and fcc Au.", "Our list of phases has no other structure of this formula, so none was compared."], "caution": "Some of these results are doubtful; see the notes after them.", "structure": {"cell": {"a": 4.773, "b": 5.991, "c": 4.884}, "sites": [["Hf", "1a", 0, 0, 0], ["Ti", "1d", 0.5, 0.5, 0.3224], ["Au", "1b", 0, 0.5, 0.0117], ["Au", "1c", 0.5, 0, 0.3212], ["Au", "2g", 0, 0.2553, 0.4982], ["Au", "2h", 0.5, 0.2549, 0.828]], "relaxed_in": "r²SCAN", "before_relaxation": {"source": "a calculated one from the Open Quantum Materials Database", "space_group": "Pmm2", "cell": {"a": 4.799, "b": 6.022, "c": 4.923}, "sites": [["Hf", "1a", 0, 0, 0], ["Ti", "1d", 0.5, 0.5, 0.3217], ["Au", "1b", 0, 0.5, 0.0099], ["Au", "1c", 0.5, 0, 0.3219], ["Au", "2g", 0, 0.2556, 0.4958], ["Au", "2h", 0.5, 0.2546, 0.8281]]}}, "values": {"formation_energy_eV_per_atom": -0.429, "energy_above_hull_meV_per_atom": 26, "cohesive_energy_eV_per_atom": 4.38, "band_gap_eV": 0.0, "states_at_fermi_level_per_eV_per_atom": 0.4, "unenhanced_sommerfeld_coefficient_mJ_per_K2_per_mol_of_atoms": 0.93, "density_g_per_cm3": 16.74, "volume_Å3_per_atom": 17.46, "magnetic_order": "ferromagnetic", "kind_of_order_is_decided_in_this_method": false, "net_moment_μB_per_formula_unit": 0.39, "formation_energy_with_spin_orbit_eV_per_atom": -0.458, "band_gap_with_spin_orbit_eV": 0.0, "states_at_fermi_level_with_spin_orbit_per_eV_per_atom": 0.39, "dimensions_of_bonding": 3, "is_polar": true, "nearest_neighbours_Å": {"Au–Au": 2.79, "Ti–Au": 2.83, "Hf–Au": 2.86}, "neighbours": {"Hf": "12 Au at 2.86 to 3.00 Å [anticuboctahedron]", "Ti": "12 Au at 2.83 to 3.00 Å [anticuboctahedron]", "Au1": "8 Au (2 at 2.79, 2 at 2.91 and 4 at 2.94 Å), 2 Ti at 2.83 Å and 2 Hf at 3.00 Å [anticuboctahedron]", "Au2": "8 Au (2 at 2.85, 2 at 2.91 and 4 at 2.96 Å), 2 Hf at 2.86 Å and 2 Ti at 3.00 Å [anticuboctahedron]", "Au3": "8 Au at 2.79 to 3.06 Å, 2 Hf at 2.87 and 2.89 Å and 2 Ti at 2.93 Å [anticuboctahedron]", "Au4": "2 Ti at 2.83 and 2.87 Å, 8 Au at 2.85 to 3.05 Å and 2 Hf at 2.96 Å [anticuboctahedron]"}, "lowest_mixture_of_other_formulas": [{"formula": "HfAu4", "space_group": "Pnma", "share_of_atoms": 0.625, "formation_energy_eV_per_atom": -0.433, "structure_is_by_analogy": true}, {"formula": "TiAu2", "space_group": "Cmcm", "share_of_atoms": 0.375, "formation_energy_eV_per_atom": -0.489, "structure_is_from": "our own calculations"}], "energy_above_that_mixture_meV_per_atom": 26}, "notes_on_the_results": {"notes": ["The magnetic order is undecided, since the lowest states are too close to rank with confidence. DFT often gives a metal weak moments that the real one lacks, so this one's may not be real."]}, "run_times": {"relaxation_and_ground_state": ["The learned potential PET-MAD, first guess at the structure, which DFT may not use (8 atoms): 14 s on 4 vCPUs (AMD EPYC).", "Our DFT code, r²SCAN single point, 6 runs (8 atoms): from 12 s (336 k-points, light settings) to 45 s (384 k-points, spin-polarised, light settings) on 4 vCPUs (AMD EPYC), summing to 2.9 min.", "Our DFT code, r²SCAN single point, 7 runs (spin-polarised): from 21 s (16 atoms, 168 k-points, light settings) to 97 s (32 atoms, 96 k-points, light settings) on 16 vCPUs (AMD EPYC), summing to 4.5 min.", "Our DFT code, r²SCAN relaxation, 3 runs (spin-polarised): from 24 s (8 atoms, 256 k-points, 5 steps) to 1.8 min (16 atoms, 320 k-points, 4 steps) on 16 vCPUs (AMD EPYC), summing to 2.9 min.", "Our DFT code, r²SCAN single point, 4 runs (16 atoms, spin-polarised, light settings): from 55 s to 2.5 min (both of those: 168 k-points) on 16 vCPUs (AMD EPYC), summing to 6.0 min.", "Our DFT code, r²SCAN single point with band energies (8 atoms, 640 k-points, bands at 270 k-points, spin-polarised): 48 s on 16 vCPUs (AMD EPYC).", "Our DFT code, r²SCAN single point with density of states (8 atoms, 180 k-points, 1,440-point k-mesh for the density of states, spin-polarised): 22 s on 16 vCPUs (AMD EPYC).", "Our DFT code, r²SCAN+SOC single point with density of states (8 atoms, 180 k-points, 1,440-point k-mesh for the density of states): 73 s on 16 vCPUs (AMD EPYC).", "Together these used 4.4 vCPU-hours."]}}